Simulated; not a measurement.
{"series": "Responses to fields and strains: Fluorite oxides with 1 Si on cation sites and 1 Ce on cation sites, in a cell of 32 formula units, stress-free", "what_changes": "the host", "about": "These values are gathered from the members' own records, and the series may have further members that aren't given here. A pair of members is compared in the methods that have both. The methods disagree on it if two put it in opposite orders, each by more than any stated margin, and it's otherwise too close to tell if one is within that margin. Signs are counted likewise. A percentage is null where the mean size is within the margin. Agreement between methods doesn't show that they're right.", "quantities": [{"quantity": "the polar phase's mean static permittivity", "methods_and_checks": ["DFT, for one domain at 0 K, from structures that the learned potential PET-MAD proposed. Each functional has its own relaxations. Against measurements, the static permittivity of stress-free cells in r²SCAN+rVV10 had errors of −31 to +145% (8 values) in HfO2 and its alloys and −11 to +27% (6 values) in ZrO2 and its alloys."], "members": [{"member": "Hf0.5Zr0.5O2", "r²SCAN+rVV10": 23.5, "r²SCAN": 24.4, "PBEsol": 24.9, "LDA": 23.4, "HSE06": 23.5}, {"member": "HfO2", "r²SCAN+rVV10": 22.3, "r²SCAN": 23.6, "PBEsol": 23.6, "LDA": 22.3, "HSE06": 24.0}, {"member": "ZrO2", "r²SCAN+rVV10": 28.4, "r²SCAN": 27.7, "PBEsol": 27.9, "LDA": 26.0, "HSE06": 26.5}], "agreement": {"margin": 0.3, "all methods": {"on_each_member's_sign": {"agree": 3, "disagree": 0}, "on_each_pair's_order": {"agree": 2, "disagree": 1}}, "r²SCAN against r²SCAN+rVV10": {"on_each_member's_sign": {"agree": 3, "disagree": 0}, "on_each_pair's_order": {"agree": 3, "disagree": 0}, "mean_difference": 0.5, "mean_absolute_difference_as_percent_of_the_mean_size": 3.9, "mean_absolute_difference_in_changes_between_members_as_percent_of_their_mean_size": 32.8}, "PBEsol against r²SCAN+rVV10": {"on_each_member's_sign": {"agree": 3, "disagree": 0}, "on_each_pair's_order": {"agree": 3, "disagree": 0}, "mean_difference": 0.733, "mean_absolute_difference_as_percent_of_the_mean_size": 4.3, "mean_absolute_difference_in_changes_between_members_as_percent_of_their_mean_size": 31.1}, "LDA against r²SCAN+rVV10": {"on_each_member's_sign": {"agree": 3, "disagree": 0}, "on_each_pair's_order": {"agree": 3, "disagree": 0}, "mean_difference": -0.833, "mean_absolute_difference_as_percent_of_the_mean_size": 3.4, "mean_absolute_difference_in_changes_between_members_as_percent_of_their_mean_size": 39.3}, "HSE06 against r²SCAN+rVV10": {"on_each_member's_sign": {"agree": 3, "disagree": 0}, "on_each_pair's_order": {"agree": 2, "disagree": 1}, "mean_difference": -0.0667, "mean_absolute_difference_as_percent_of_the_mean_size": 4.9, "mean_absolute_difference_in_changes_between_members_as_percent_of_their_mean_size": 59.0}}}, {"quantity": "the polar phase's e33, in C/m²", "methods_and_checks": ["DFT, for one domain at 0 K, from structures that the learned potential PET-MAD proposed. Each functional has its own relaxations. Signs are for an axis along the polarisation, as counted from the fluorite structure. This quantity wasn't checked against measurements in HfO2 or ZrO2."], "members": [{"member": "Hf0.5Zr0.5O2", "r²SCAN+rVV10": -1.37, "r²SCAN": -1.18, "PBEsol": -1.29, "LDA": -1.54, "HSE06": -1.14}, {"member": "HfO2", "r²SCAN+rVV10": -1.56, "r²SCAN": -1.46, "PBEsol": -1.5, "LDA": -1.6, "HSE06": -1.44}, {"member": "ZrO2", "r²SCAN+rVV10": -1.88, "r²SCAN": -1.74, "PBEsol": -1.72, "LDA": -1.96, "HSE06": -1.62}], "agreement": {"margin": 0.015, "all methods": {"on_each_member's_sign": {"agree": 3, "disagree": 0}, "on_each_pair's_order": {"agree": 3, "disagree": 0}}, "r²SCAN against r²SCAN+rVV10": {"on_each_member's_sign": {"agree": 3, "disagree": 0}, "on_each_pair's_order": {"agree": 3, "disagree": 0}, "mean_difference": 0.143, "mean_absolute_difference_as_percent_of_the_mean_size": 8.9, "mean_absolute_difference_in_changes_between_members_as_percent_of_their_mean_size": 17.6}, "PBEsol against r²SCAN+rVV10": {"on_each_member's_sign": {"agree": 3, "disagree": 0}, "on_each_pair's_order": {"agree": 3, "disagree": 0}, "mean_difference": 0.1, "mean_absolute_difference_as_percent_of_the_mean_size": 6.2, "mean_absolute_difference_in_changes_between_members_as_percent_of_their_mean_size": 19.6}, "LDA against r²SCAN+rVV10": {"on_each_member's_sign": {"agree": 3, "disagree": 0}, "on_each_pair's_order": {"agree": 3, "disagree": 0}, "mean_difference": -0.0967, "mean_absolute_difference_as_percent_of_the_mean_size": 6.0, "mean_absolute_difference_in_changes_between_members_as_percent_of_their_mean_size": 25.5}, "HSE06 against r²SCAN+rVV10": {"on_each_member's_sign": {"agree": 3, "disagree": 0}, "on_each_pair's_order": {"agree": 3, "disagree": 0}, "mean_difference": 0.203, "mean_absolute_difference_as_percent_of_the_mean_size": 12.7, "mean_absolute_difference_in_changes_between_members_as_percent_of_their_mean_size": 27.5}}}, {"quantity": "the polar phase's d33 with its plane clamped, in pm/V", "methods_and_checks": ["DFT, for one domain at 0 K, from structures that the learned potential PET-MAD proposed. Each functional has its own relaxations. Signs are for an axis along the polarisation, as counted from the fluorite structure. This quantity wasn't checked against measurements in HfO2 or ZrO2."], "members": [{"member": "Hf0.5Zr0.5O2", "r²SCAN+rVV10": -3.74, "r²SCAN": -3.21, "PBEsol": -3.64, "LDA": -4.21, "HSE06": -3.0}, {"member": "HfO2", "note": "Its own record lists a doubt. The polar phase's softest strain has a modulus of 82 GPa in r²SCAN+rVV10, 70 GPa in r²SCAN, 76 GPa in PBEsol, 88 GPa in LDA and 50 GPa in HSE06, so the constants d that involve it are uncertain.", "r²SCAN+rVV10": -3.94, "r²SCAN": -3.68, "PBEsol": -3.93, "LDA": -4.05, "HSE06": -3.59}, {"member": "ZrO2", "note": "Its own record lists a doubt. The polar phase's softest strain has a modulus of 42 GPa in r²SCAN+rVV10, 61 GPa in r²SCAN, 68 GPa in PBEsol, 79 GPa in LDA and 59 GPa in HSE06, so the constants d that involve it are uncertain.", "r²SCAN+rVV10": -5.27, "r²SCAN": -4.74, "PBEsol": -4.78, "LDA": -5.26, "HSE06": -4.24}], "agreement": {"margin": 0.05, "all methods": {"on_each_member's_sign": {"agree": 3, "disagree": 0}, "on_each_pair's_order": {"agree": 2, "disagree": 1}}, "r²SCAN against r²SCAN+rVV10": {"on_each_member's_sign": {"agree": 3, "disagree": 0}, "on_each_pair's_order": {"agree": 3, "disagree": 0}, "mean_difference": 0.44, "mean_absolute_difference_as_percent_of_the_mean_size": 10.2, "mean_absolute_difference_in_changes_between_members_as_percent_of_their_mean_size": 17.6}, "PBEsol against r²SCAN+rVV10": {"on_each_member's_sign": {"agree": 3, "disagree": 0}, "on_each_pair's_order": {"agree": 3, "disagree": 0}, "mean_difference": 0.2, "mean_absolute_difference_as_percent_of_the_mean_size": 4.6, "mean_absolute_difference_in_changes_between_members_as_percent_of_their_mean_size": 31.4}, "LDA against r²SCAN+rVV10": {"on_each_member's_sign": {"agree": 3, "disagree": 0}, "on_each_pair's_order": {"agree": 2, "disagree": 1}, "mean_difference": -0.19, "mean_absolute_difference_as_percent_of_the_mean_size": 4.6, "mean_absolute_difference_in_changes_between_members_as_percent_of_their_mean_size": 31.4}, "HSE06 against r²SCAN+rVV10": {"on_each_member's_sign": {"agree": 3, "disagree": 0}, "on_each_pair's_order": {"agree": 3, "disagree": 0}, "mean_difference": 0.707, "mean_absolute_difference_as_percent_of_the_mean_size": 16.4, "mean_absolute_difference_in_changes_between_members_as_percent_of_their_mean_size": 44.4}}}, {"quantity": "the tetragonal phase's mean static permittivity", "methods_and_checks": ["DFT, for one domain at 0 K, from structures that the learned potential PET-MAD proposed. Each functional has its own relaxations. Against measurements, the static permittivity of stress-free cells in r²SCAN+rVV10 had errors of −31 to +145% (8 values) in HfO2 and its alloys and −11 to +27% (6 values) in ZrO2 and its alloys."], "members": [{"member": "Hf0.5Zr0.5O2", "note": "In every method the tetragonal cell has distorted with the cell's own period, and only 37 to 73% of the Hf and Zr that could have eight bonds keep them. That can halve its permittivity.", "r²SCAN+rVV10": 38.8, "r²SCAN": 39.8, "PBEsol": 40.4, "LDA": 41.7, "HSE06": 29.1}, {"member": "HfO2", "note": "In every method the tetragonal cell has distorted with the cell's own period, and only 30 to 47% of the Hf and Zr that could have eight bonds keep them. That can halve its permittivity.", "r²SCAN+rVV10": 29.5, "r²SCAN": 28.3, "PBEsol": 28.5, "LDA": 29.5, "HSE06": 26.0}, {"member": "ZrO2", "r²SCAN+rVV10": 41.3, "r²SCAN": 48.1, "PBEsol": 42.8, "LDA": 33.0, "HSE06": 45.5}], "agreement": {"margin": 0.3, "all methods": {"on_each_member's_sign": {"agree": 3, "disagree": 0}, "on_each_pair's_order": {"agree": 2, "disagree": 1}}, "r²SCAN against r²SCAN+rVV10": {"on_each_member's_sign": {"agree": 3, "disagree": 0}, "on_each_pair's_order": {"agree": 3, "disagree": 0}, "mean_difference": 2.2, "mean_absolute_difference_as_percent_of_the_mean_size": 8.2, "mean_absolute_difference_in_changes_between_members_as_percent_of_their_mean_size": 67.8}, "PBEsol against r²SCAN+rVV10": {"on_each_member's_sign": {"agree": 3, "disagree": 0}, "on_each_pair's_order": {"agree": 3, "disagree": 0}, "mean_difference": 0.7, "mean_absolute_difference_as_percent_of_the_mean_size": 3.7, "mean_absolute_difference_in_changes_between_members_as_percent_of_their_mean_size": 22.0}, "LDA against r²SCAN+rVV10": {"on_each_member's_sign": {"agree": 3, "disagree": 0}, "on_each_pair's_order": {"agree": 2, "disagree": 1}, "mean_difference": -1.8, "mean_absolute_difference_as_percent_of_the_mean_size": 10.2, "mean_absolute_difference_in_changes_between_members_as_percent_of_their_mean_size": 94.9}, "HSE06 against r²SCAN+rVV10": {"on_each_member's_sign": {"agree": 3, "disagree": 0}, "on_each_pair's_order": {"agree": 3, "disagree": 0}, "mean_difference": -3.0, "mean_absolute_difference_as_percent_of_the_mean_size": 15.9, "mean_absolute_difference_in_changes_between_members_as_percent_of_their_mean_size": 117.8}}}, {"quantity": "the monoclinic phase's mean static permittivity", "methods_and_checks": ["DFT, for one domain at 0 K, from structures that the learned potential PET-MAD proposed. Each functional has its own relaxations. Against measurements, the static permittivity of stress-free cells in r²SCAN+rVV10 had errors of −31 to +145% (8 values) in HfO2 and its alloys and −11 to +27% (6 values) in ZrO2 and its alloys."], "members": [{"member": "Hf0.5Zr0.5O2", "r²SCAN+rVV10": 18.5, "r²SCAN": 18.9, "PBEsol": 19.3, "LDA": 18.5, "HSE06": 18.2}, {"member": "HfO2", "r²SCAN+rVV10": 17.7, "r²SCAN": 18.0, "PBEsol": 18.8, "LDA": 18.2, "HSE06": 17.3}, {"member": "ZrO2", "r²SCAN+rVV10": 19.5, "r²SCAN": 19.9, "PBEsol": 20.4, "LDA": 19.3, "HSE06": 19.2}], "agreement": {"margin": 0.2, "all methods": {"on_each_member's_sign": {"agree": 3, "disagree": 0}, "on_each_pair's_order": {"agree": 3, "disagree": 0}}, "r²SCAN against r²SCAN+rVV10": {"on_each_member's_sign": {"agree": 3, "disagree": 0}, "on_each_pair's_order": {"agree": 3, "disagree": 0}, "mean_difference": 0.367, "mean_absolute_difference_as_percent_of_the_mean_size": 2.0, "mean_absolute_difference_in_changes_between_members_as_percent_of_their_mean_size": 5.6}, "PBEsol against r²SCAN+rVV10": {"on_each_member's_sign": {"agree": 3, "disagree": 0}, "on_each_pair's_order": {"agree": 3, "disagree": 0}, "mean_difference": 0.933, "mean_absolute_difference_as_percent_of_the_mean_size": 5.0, "mean_absolute_difference_in_changes_between_members_as_percent_of_their_mean_size": 16.7}, "LDA against r²SCAN+rVV10": {"on_each_member's_sign": {"agree": 3, "disagree": 0}, "on_each_pair's_order": {"agree": 3, "disagree": 0}, "mean_difference": 0.1, "mean_absolute_difference_as_percent_of_the_mean_size": 1.3, "mean_absolute_difference_in_changes_between_members_as_percent_of_their_mean_size": 38.9}, "HSE06 against r²SCAN+rVV10": {"on_each_member's_sign": {"agree": 3, "disagree": 0}, "on_each_pair's_order": {"agree": 3, "disagree": 0}, "mean_difference": -0.333, "mean_absolute_difference_as_percent_of_the_mean_size": 1.8, "mean_absolute_difference_in_changes_between_members_as_percent_of_their_mean_size": 5.6}}}]}